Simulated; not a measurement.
{"formula": "AgMg2InSe4", "space_group": "I-42m", "property": "point defect", "of": {"defect": "Ag vacancy"}, "method": {"name": "r²SCAN+rVV10 supercell at one k-point, searched from several starting structures in PBEsol, corrected for its size, and set against HSE06's band edges", "program": "VASP 6.6.1, with our DFT code for the band edges and the permittivity, and pydefect 0.10.1 for the correction", "known_error": "This sort of defect wasn't checked systematically, but donors' levels deeper than 0.1 eV were 0.4 eV from measured ones on average, and anion vacancies' 0.6 eV, and localised holes were up to 0.8 eV too deep; formation energies were 0.5 eV off for Schottky and Frenkel pairs, nearly all in halides, and a like calculation of neutral oxygen vacancies was 0.8 eV off."}, "notes": ["Charges from +1 to −1 were calculated, in a supercell of 48 atoms whose images lie 11.2 Å apart. There, at one mean-value k-point, away from Γ, VASP relaxed eight defect structures with PBEsol, and then, with r²SCAN+rVV10, the best at each charge that the defect held. A relaxation stops, often at its first step in the second functional, once it is predicted to gain under 4 meV more in the first or 8 meV in the second, and that gain is counted. One that runs out of steps may have up to 50 meV left. The size correction (after Kumagai and Oba) uses a static permittivity of 8.0 to 8.3 by axis.", "Only the nearest neighbours are listed, so longer bonds may be left out.", "The remaining notes are on the crystal's structure and ground state.", "r²SCAN+rVV10 puts Cu's and Ag's filled d levels too high, so such a compound's gap is typically 0.6 to 1.1 eV too narrow, and can close."], "caution": "Some of these results are doubtful; see the notes after them.", "structure": {"cell": {"a": 6.051, "c": 11.708}, "sites": [["Ag", "2a", 0, 0, 0], ["Mg", "4d", 0, 0.5, 0.25], ["In", "2b", 0, 0, 0.5], ["Se", "8i", 0.2457, 0.2457, 0.371]], "relaxed_in": "r²SCAN+rVV10", "starting_structure": "a calculated one from the Alexandria database"}, "values": {"host_band_gap_eV": 2.21, "stable_charges": [0, -1], "further_charges_may_be_stable": true, "transition_levels": [{"charges": "0/-1", "above_valence_band_eV": 0.42, "below_conduction_band_eV": 1.79}], "formation_energy_with_fermi_level_at_valence_band_top_eV": {"+1": 1.54, "0": 1.28, "-1": 1.71}, "formation_energy_with_fermi_level_in_mid_gap_eV": 0.6, "growth_for_these_energies": {"favours_the_defect": "most", "chemical_potentials_from_elements_at_0_K_eV": {"Ag": -0.24}, "in_equilibrium_with": ["the phases into which the crystal would decompose, in its place", "solid MgSe from the Materials Project", "solid MgSe₂ from the Materials Project", "solid MgIn₂Se₄ from the Materials Project"]}, "opposite_growth": {"chemical_potentials_from_elements_at_0_K_eV": {"Ag": 0.0}, "in_equilibrium_with": ["the phases into which the crystal would decompose, in its place", "elemental Ag"], "adds_to_formation_energy_eV": 0.24}, "unpaired_electrons": {"0": 1, "-1": 0}, "capture_of_a_carrier": {"charge_before": 0, "captures": "electron", "zero_phonon_line_eV": 1.79, "relaxation_energy_eV": 0.48, "mean_phonon_energy_meV": 21, "huang_rhys_factor": 23.1, "classical_barrier_to_nonradiative_capture_eV": 0.89, "emission_peak_if_radiative_eV": 1.31, "emission_width_at_300_K_eV": 0.38}}, "ground_state": {"method": "r²SCAN+rVV10", "program": "our DFT code", "energy_above_hull_meV_per_atom": 17, "magnetic_order": "none"}, "notes_on_the_results": {"notes": ["Aligned by the mean electrostatic potential, HSE06's valence-band top lies 0.37 eV below r²SCAN+rVV10's, and its conduction-band bottom 0.17 eV above r²SCAN+rVV10's, whose gap is 1.67 eV with the supercell's settings. Unless it is said below, a deep level stays put while those edges move, so its depth changes by that edge's shift.", "At the level (0/−1) the hole is localised on a single Se (one with 1 In and 2 Mg neighbours), though it is at the point of spreading. Its energy is taken from the orbital that it empties, in the distorted cell with that orbital filled, since r²SCAN would spread it out, and moves with the valence-band top from r²SCAN to HSE06. It isn't known whether the defect can turn positive, since no starting structure put a second hole into the first one's distortion.", "At a charge of −1, its 4 nearest Se (at first 2.65 Å away) move about 0.15 Å inwards. At a charge of 0 the defect has the localised hole. 61% of its orbital is on one Se, with 12% on another Se and 7% on one Ag, up to 6.3 Å away. The first Se's 2 bonds to Mg, of 2.55 Å, lengthen by 0.09 Å, and its bond to In, of 2.56 Å, lengthens by 0.08 Å. The Se moves 0.42 Å relative to those neighbours.", "At a charge of +1 it or the atoms near it can rearrange, but the best such structure that was found misses being stable by 0.26 eV where it comes nearest: one Mg atom nearby moves 1.1 Å away from the site, and then has 3 Se at 2.47 to 2.52 Å, while one other Mg atom moves 0.9 Å away from the site.", "These energies put the crystal 17 meV per atom above its competing phases of other formulas, which is within the functional's error, so it is taken as level with them, which narrows the chemical potentials' range or fixes them.", "At a charge of 0 the defect can capture an electron from the conduction-band bottom, which frees 1.79 eV. The atoms then move, by 5.5 amu^½ Å in mass-weighted distance, and give 0.48 eV to phonons, so the emission peaks at 1.31 eV. Of that relaxation, 0.11 eV is the correction for the cell's size, mostly for the ions' polarisation beyond it. The motion and its forces are only those within the cell. By the forces that set off that motion, the phonons' mean energy is 21 meV, and so the Huang–Rhys factor is 23. That makes the band 0.24 eV wide at half its height in the cold, and 0.38 eV at 300 K. The two states' parabolas cross 0.89 eV up, which is the classical barrier to capture without light. Any error in HSE06's gap passes into these energies. Stiff modes rule the phonons' mean energy, so the Huang–Rhys factor is a lower bound. In our tests in GaN, this method's emission peaks were 0.15 to 0.9 eV too low.", "With the Fermi level less than 0.51 eV below the conduction-band bottom its energy is below zero, so it would form until it had pushed the Fermi level back."]}, "run_times": {"this_property": ["Our DFT code, r²SCAN single point, 2 runs (8 atoms): 8 s (75 k-points) and 13 s (200 k-points) on 4 vCPUs (AMD EPYC).", "Our DFT code, r²SCAN single point with band energies, 3 runs (8 atoms): from 8 s (75 k-points, bands at 3 k-points) to 15 s (75 k-points, bands at 49 k-points) on 4 vCPUs (AMD EPYC), summing to 34 s.", "Our DFT code, HSE06 single point (8 atoms, 75 k-points): 34 s on 16 vCPUs (AMD EPYC).", "Our DFT code, r²SCAN DFPT Γ-point phonons, permittivity and Born charges with their ground state (8 atoms, 75 k-points, further k-points of its own for the field's response): 42 s on 16 vCPUs (AMD EPYC).", "pydefect, finite-size charge corrections, 10 runs: 2 to 4 s each on 4 vCPUs (AMD EPYC), summing to 26 s.", "Its runs, timed or not, include those on the perfect crystal, and any on an element, but not those behind its hull of competing phases."]}}